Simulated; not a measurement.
{"formula": "MgP", "space_group": "P4_2/mnm", "property": "effective masses", "method": {"name": "r²SCAN without spin–orbit coupling or phonons, as the bare bands' conductivity masses, averaged over each edge's carriers at 300 K", "program": "The DFT code and BoltzTraP2 26.3.1", "known_error": "In our tests against HSE06 with spin–orbit coupling, r²SCAN's mean masses were 8% off for the electrons of 12 semiconductors and 13% off for the holes of nine, which were mostly too light."}, "notes": ["A carrier's mass is the harmonic mean over directions.", "The distance to the next band is the least at one k-point, among the states within 0.1 eV of the edge.", "Values are capped at 50 mₑ. A heavier mass is only rough, and the interpolation's noise can make it far too light.", "Coordinates of k are in the reciprocal axes of the conventional cell."], "values": {"electron_mass_mₑ": 0.33, "electron_masses_by_direction_mₑ": {"in the ab plane": 0.32, "along c": 0.35}, "electron_density_of_states_mass_mₑ": 0.81, "effective_density_of_conduction_states_at_300_K_per_cm3": 1.8e+19, "conduction_bottom_at": "near k = (0.25, 0.25, 0)", "distance_to_the_next_conduction_band_eV": 1.24, "hole_mass_mₑ": 0.48, "hole_masses_by_direction_mₑ": {"in the ab plane": 0.32, "along c": "over 50"}, "hole_density_of_states_mass_mₑ": 2.5, "effective_density_of_valence_states_at_300_K_per_cm3": 9.7e+19, "valence_top_at": "A", "distance_to_the_next_valence_band_eV": 0.0}, "structure": {"cell": {"a": 5.305, "c": 6.412}, "sites": [["Mg", "4d", 0, 0.5, 0.25], ["P", "4f", 0.1488, 0.1488, 0]], "relaxed_in": "r²SCAN", "starting_structure": "a calculated one from the Alexandria database"}, "ground_state": {"method": "r²SCAN", "program": "dft", "energy_above_hull_meV_per_atom": 76, "magnetic_order": "none"}, "notes_on_the_results": {"notes": ["Holes, whose edge lies at A: 0.32 mₑ in the ab plane and over 52 along c, with a harmonic mean of 0.48. Their density-of-states mass, with all bands and valleys, is 2.47 mₑ. Two bands meet at the edge.", "The remaining notes are on the crystal's structure and ground state.", "At its size, the gap in r²SCAN is typically 20 to 40% too narrow, by our tests, and can be under half the real one."]}, "run_times": {"this_property": ["r²SCAN single point with band energies, 3 runs (8 atoms, 54 k-points): from 6 s (bands at 2 k-points) to 15 s (bands at 162 k-points) on 4 vCPUs (AMD EPYC), summing to 28 s.", "r²SCAN single point with band energies, 4 runs (8 atoms, 54 k-points): from 7 s (bands at 255 k-points) to 9 s (bands at 320 k-points) on 16 vCPUs (AMD EPYC), summing to 31 s.", "BoltzTraP2, band interpolation and Boltzmann transport (8 atoms, 3 bands, 665 irreducible k-points): 16 s on 4 vCPUs (AMD EPYC).", "Together these used 11 vCPU-minutes."]}}